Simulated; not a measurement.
{"material": "amorphous Zr₆₄Y₃₆ oxynitride with 20% N", "nominal_atomic_percent": {"N": 12.47, "O": 49.86, "Y": 13.56, "Zr": 24.11}, "how_its_cells_were_made": "The learned potential PET-MAD-S 1.6 cooled 6 melts of about 100 atoms (starting temperature 4200 to 4400 K) at 92 to 290 K/ps, with its pressure corrected to DFT's, to 45% of their starting temperature, and then to 300 K in a few ps. VASP, in r²SCAN+rVV10 without spin, then relaxed each glass's atoms and volume at 0 K. Springs kept the hot anions from pairing. So fast a quench leaves more disorder than a real glass has, and the composition may really crystallise or unmix.", "cell": "Number 3 of 6. One cell's values scatter about the glass's.", "atoms_in_the_cell": {"N": 12, "O": 49, "Y": 14, "Zr": 23}, "structure": {"method": "A learned potential's quench, last relaxed in r²SCAN+rVV10 by our DFT code.", "cubic_cell_side_angstrom": 11.01, "positions_angstrom": {"N": [[7.05, 9.68, 8.15], [6.08, 9.72, 10.73], [0.37, 0.05, 1.57], [10.69, 3.7, 5.39], [2.58, 4.85, 0.54], [10.61, 0.33, 6.52], [7.5, 1.4, 10.01], [8.29, 3.93, 10.94], [9.6, 8.85, 8.86], [5.3, 1.52, 1.05], [3.52, 7.23, 1.47], [7.41, 3.56, 2.65]], "O": [[7.58, 0.33, 1.97], [5.94, 8.9, 2.84], [3.37, 9.98, 2.29], [2.2, 1.99, 1.09], [4.32, 3.55, 2.92], [3.36, 7.85, 9.7], [7.39, 6.31, 2.39], [8.32, 3.8, 8.31], [0.81, 6.18, 6.55], [3.67, 6.81, 6.69], [8.61, 6.72, 10.98], [0.92, 8.03, 1.23], [2.91, 0.87, 6.22], [7.94, 4.57, 5.55], [1.47, 1.13, 8.74], [1.55, 8.79, 7.19], [1.81, 1.51, 3.82], [5.4, 4.75, 0.75], [5.79, 4.84, 8.14], [7.96, 9.7, 5.54], [10.69, 9.94, 3.94], [5.09, 3.87, 5.79], [8.7, 8.66, 2.77], [5.26, 0.73, 4.1], [0.51, 6.65, 9.33], [5.37, 6.36, 4.21], [9.41, 7.37, 5.7], [10.89, 5.72, 0.8], [9.04, 9.41, 0.38], [9.66, 1.42, 3.43], [5.99, 6.88, 10.09], [9.99, 4.23, 2.83], [3.09, 10.84, 10.71], [6.68, 7.33, 6.46], [2.82, 5.2, 8.88], [4.74, 9.37, 5.47], [2.47, 3.6, 6.14], [1.66, 4.31, 3.1], [3.99, 2.73, 9.91], [7.89, 1.63, 5.56], [10.02, 0.57, 9.7], [5.41, 1.65, 7.59], [10.94, 2.69, 0.04], [0.93, 9.52, 10.27], [1.63, 6.76, 3.95], [10.87, 3.56, 8.38], [2.22, 9.33, 4.64], [4.33, 10.1, 8.12], [8.44, 6.42, 8.27]], "Y": [[7.21, 8.16, 1.05], [0.9, 4.56, 10.1], [0.44, 2.6, 2.36], [3.93, 3.49, 7.93], [0.21, 10.23, 8.32], [5.0, 0.78, 9.75], [3.8, 2.31, 4.66], [6.14, 10.82, 6.32], [6.9, 3.08, 6.89], [0.86, 2.12, 6.84], [0.44, 8.1, 5.22], [7.47, 7.76, 4.29], [3.93, 8.14, 3.66], [9.72, 5.12, 6.96]], "Zr": [[7.19, 2.14, 1.0], [1.32, 4.81, 5.01], [9.5, 10.4, 2.17], [3.8, 3.1, 0.93], [5.48, 8.71, 9.15], [8.88, 5.15, 1.44], [5.86, 4.85, 2.77], [8.18, 10.43, 9.78], [8.39, 8.28, 7.32], [8.83, 3.27, 4.24], [5.45, 10.88, 2.35], [5.36, 5.91, 6.24], [9.33, 0.17, 5.13], [2.11, 6.9, 8.04], [1.57, 10.7, 3.19], [2.61, 9.01, 0.38], [10.45, 7.86, 10.61], [9.33, 2.55, 9.65], [1.63, 6.11, 1.93], [7.39, 5.36, 9.54], [1.2, 0.81, 10.74], [4.04, 6.1, 10.86], [3.13, 9.98, 6.47]]}}, "density": {"method": "The volume that VASP's r²SCAN+rVV10 gave after the learned potential's quench.", "known_error": "It was 4% from the measured density (root mean square) in 45 oxide glasses and dense films.", "g_per_cm3": 5.34}, "thermal_conductivity": {"method": "Calculated by the harmonic theory of Allen and Feldman, in r²SCAN+rVV10 without spin, by our plane-wave PAW DFT code. That relaxed the cell's atoms again at its volume, to 0.003 eV/Å, and found its force constants by perturbation theory, at 500 eV and Γ. They were interpolated to 4×4×4 wavevectors, with the long-ranged forces of the Born charges. A mode's diffusivity sums its couplings to the others by the heat flux, and we gave that sum's delta function a Gaussian's standard deviation of 1.1 meV, which is four spacings of the lower half of the modes. The modes have Bose–Einstein statistics, and the structure is frozen at every temperature. Anharmonicity, the long free paths of sound waves, any electrons' heat and a film's interfaces are left out.", "known_error": "It usually reads low, and it failed its check on films. For about 55 bulk oxide glasses at room temperature, it gave a median 0.8 of the measured value, and 0.65 to 1.1 for eight in ten. About a quarter of those were measured as diffusivities, which we multiplied by our own heat capacities. For 19 oxide and nitride films the median was 0.8 too, but that range was 0.5 to 1.6, and it predicted the changes between one laboratory's films no better than assuming none. In–Zn and In–Ga–Zn oxides read 0.45 to 0.75, and no oxide of Hf or Zr could be checked. Other temperatures are nearly unchecked, and the cold values can be much lower still, as Si₃N₄'s was at 100 K.", "at_300_k_w_per_m_k": 0.964, "along_x_y_and_z_at_300_k_w_per_m_k": [0.938, 0.988, 0.966], "by_temperature_w_per_m_k": {"100 K": 0.5, "150 K": 0.69, "200 K": 0.818, "250 K": 0.905, "300 K": 0.964, "400 K": 1.04, "500 K": 1.07, "600 K": 1.1}}, "dielectric_response": {"method": "Perturbation theory in r²SCAN+rVV10 by our DFT code, on a shifted 2×2×2 mesh, with the ions' part from the harmonic modes at Γ. One soft mode can dominate that part in a cell.", "known_error": "These weren't themselves checked against measurements. In 356 oxide cells both constants were a median 2% above those of a method in VASP, whose static constant erred by about 25% against measured oxides. That one was 1.6 to 1.8 times too high for five of nine films with much La or Zr, and only 0.4 to 0.6 of the four highest measured constants, those of Nb₂O₅, SrTa₂O₆, LaLuO₃ and a bismuth borate.", "electronic_dielectric_constant": 4.92, "static_dielectric_constant": 21.0, "mean_born_charges_e": {"N": -3.13, "O": -2.6, "Y": 3.92, "Zr": 4.79}}, "notes_on_the_results": {"remarks": ["1 of the 6 melts showed Bragg peaks at first, and ended amorphous only when cooled again, faster."]}, "run_times": ["r²SCAN+rVV10 relaxation, perturbation theory with a field and Allen–Feldman sums in our DFT code (98 atoms): 545 s on 16 vCPUs (AMD EPYC)."]}